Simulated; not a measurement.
{"formula": "K2BiInO4", "space_group": "P2/m", "property": "band gap", "method": {"name": "HSE06, without phonons or spin–orbit coupling, but for the values that name the coupling", "program": "dft", "known_error": "In our tests on 56 compounds of Tl, Pb or Bi, HSE06 without spin–orbit coupling missed the measured gap by 0.5 eV on average, and was usually too wide."}, "notes": ["The change that spin–orbit coupling makes to the gap is from HSE06 made self-consistent with it.", "In our tests on 16 gaps under 4 eV, HSE06 with the coupling was 0.2 eV narrower than measured on average, and it can be 1 eV narrower in an ionic crystal.", "Coordinates of k are in the reciprocal axes of the conventional cell."], "values": {"band_gap_eV": 2.68, "gap_type": "indirect", "valence_top_at": "zone-boundary point k = (0, 0.5, 0.5)", "conduction_bottom_at": "zone-boundary point k = (0, 0, 0.5)", "least_direct_gap_eV": 3.36, "least_direct_gap_at": "zone-boundary point k = (0, 0, 0.5)", "band_gap_with_spin_orbit_eV": 2.37, "least_direct_gap_with_spin_orbit_eV": 3.06}, "structure": {"cell": {"a": 6.024, "b": 3.447, "c": 6.463, "beta": 107.77}, "sites": [["K", "1a", 0, 0, 0], ["K", "1e", 0.5, 0.5, 0], ["Bi", "1f", 0, 0.5, 0.5], ["In", "1g", 0.5, 0, 0.5], ["O", "2m", 0.2533, 0, 0.6961], ["O", "2n", 0.2858, 0.5, 0.3115]], "relaxed_in": "r²SCAN", "starting_structure": "a calculated one from the Alexandria database"}, "ground_state": {"method": "r²SCAN", "program": "dft", "energy_above_hull_meV_per_atom": 82, "band_gap_eV": 2.03, "band_gap_with_spin_orbit_eV": 1.74, "magnetic_order": "none"}, "run_times": {"this_property": ["HSE06 single point with band energies, 2 runs (8 atoms): 7 s (45 k-points, bands at 2 k-points) and 10 s (80 k-points, bands at 4 k-points) on 16 vCPUs.", "HSE06+SOC single point with band energies (8 atoms, 45 k-points, bands at 2 k-points): 37 s on 16 vCPUs (Intel Xeon).", "Together these used 14 vCPU-minutes."]}}